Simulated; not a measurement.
{"formula": "MnAl2Te4", "space_group": "I-42m", "property": "surface energy and band edges", "of": {"face": "(1 1 2)", "terminations": ["Te, with 2 Te at 0.18 Å beneath it as cut", "MnAl2, with Te at 0.76 Å beneath it as cut"]}, "method": {"name": "r²SCAN+rVV10 on a slab", "program": "dft"}, "notes": ["The cut breaks 3.2 Al–Te (2.64 Å) and 1.6 Mn–Te (2.72 Å) bonds per nm², for the two new faces together.", "The slab's two sides differ, so its energy and stress are their means, and any pair of numbers is in the order of the terminations.", "The slab is bare and stoichiometric. A learned potential (PET-OMat) chose its cut.", "The values leave out spin–orbit coupling.", "The remaining notes are on the crystal's structure and ground state.", "A real form can lie above another if it is made at high pressure or temperature. DFT can also misrank two forms, as r²SCAN puts rutile above anatase, and hcp Co above bcc.", "Without a U, the gap in r²SCAN+rVV10 of a compound with moments on an open d shell can be several times too narrow.", "With spin–orbit coupling a gap in r²SCAN+rVV10 is usually too narrow, so it needn't be nearer the real one than the gap without.", "r²SCAN+rVV10 can choose the wrong magnetic order, or give one to a crystal that really has none."], "caution": "Some of these results are doubtful; see the notes after them.", "values": {"mean_surface_energy_J_per_m2": null, "ionisation_energy_eV": null, "electron_affinity_eV": null}, "structure": {"cell": {"a": 5.928, "c": 12.443}, "sites": [["Mn", "2a", 0, 0, 0], ["Al", "4d", 0, 0.5, 0.25], ["Te", "8i", 0.2306, 0.2306, 0.3783]], "relaxed_in": "r²SCAN+rVV10", "starting_structure": "a calculated one from the Materials Project", "slab": {"atoms": 70, "thickness_A": 17.4, "surface_cell": {"a": 11.25, "b": 11.25, "gamma": 83.6}}}, "ground_state": {"method": "r²SCAN+rVV10", "program": "dft", "energy_above_hull_meV_per_atom": 10, "magnetic_order": "antiferromagnetic"}, "notes_on_the_results": {"notes": ["As cut, the slab has an electric field inside, from a polar cut or from charge that passes between its sides, and it wasn't relaxed. Another termination of this face needn't have one. Such a field tilts a slab's levels, and makes its energy depend on its thickness. So its figures are unreliable, and none is given as a value.", "The remaining notes are on the crystal's structure and ground state.", "The crystal lies 10 meV per atom above another structure of this formula, one built by analogy with a form of MnIn₂Te₄, in space group I-4."], "on_the_method": {"known_error": "None applies, since it gives no value."}}, "run_times": {"this_property": ["The learned potential PET-OMat, first guess at the structure, which DFT may not use (14 atoms): 12 s on 4 vCPUs (AMD EPYC).", "The learned potential PET-OMat, screening and relaxations of candidate slabs, 4 runs (at most 96 atoms): from 40 s (1 face) to 4.1 min (13 faces) on 16 vCPUs, summing to 6.8 min.", "r²SCAN+rVV10 relaxation in a fixed cell, 9 runs (spin-polarised, cell with vacuum): from 31 s (14 atoms, 9 k-points, 5 steps) to 45 min (84 atoms, 14 k-points, 25 steps) on 16 vCPUs (Intel Xeon), summing to 62 min.", "r²SCAN+rVV10 single point, 20 runs (spin-polarised): from 9 s (14 atoms, 28 k-points) to 12 min (84 atoms, 30 k-points, cell with vacuum) on 16 vCPUs (Intel Xeon), summing to 39 min.", "r²SCAN+rVV10 single point (14 atoms, 6 k-points, spin-polarised, cell with vacuum): 39 s on 4 vCPUs (Intel Xeon).", "r²SCAN+rVV10 single point with band energies, 4 runs (spin-polarised, cell with vacuum): from 2.2 min (28 atoms, 12 k-points, bands at 29 k-points) to 25 min (84 atoms, 30 k-points, bands at 13 k-points) on 16 vCPUs (Intel Xeon), summing to 34 min.", "r²SCAN+rVV10 single point with band energies (14 atoms, 25 k-points, bands at 1 k-point, spin-polarised): 24 s on 4 vCPUs (Intel Xeon).", "HSE06 single point with band energies (14 atoms, 25 k-points, bands at 7 k-points, spin-polarised): 89 s on 16 vCPUs (AMD EPYC).", "HSE06 single point, 4 runs (spin-polarised, cell with vacuum): from 99 s (14 atoms, 6 k-points) to 12 min (56 atoms, 4 k-points) on 16 vCPUs (Intel Xeon), summing to 23 min.", "Together these used 44 vCPU-hours.", "These runs were for 5 cuts of its faces together."]}}